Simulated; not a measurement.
{"formula": "BaRhRuO6", "space_group": "P312", "property": "magnetic ground state among collinear orders", "method": {"name": "r²SCAN", "program": "dft", "known_error": "On insulators without a U in our tests, it told rightly whether a magnet has a net moment or is an antiferromagnet in 124 of 135, missed measured ordered moments by 0.4 μB on average, and gave an order to 9 of 22 that really have none. Its competing phases and elements may have used one too. Put on one zero, their energies agreed within 0.13 meV per atom in nine of ten, but about one magnetic run in fifty ended in another state."}, "notes": ["The moments are spins alone, and a site's is that within a sphere whose radius is about 0.4 of its atom's shortest bond. That holds only a third to three quarters of a 4d or 5d ion's spin.", "The ground state leaves out spin–orbit coupling, which is strong on Rh and Ru, and can change or remove the moments, and with them the order and any gap."], "caution": "Some of these results are doubtful; see the notes after them.", "structure": {"cell": {"a": 5.246, "c": 5.595}, "sites": [["Ba", "1a", 0, 0, 0], ["Rh", "1d", "1/3", "2/3", 0.5], ["Ru", "1f", "2/3", "1/3", 0.5], ["O", "6l", 0.3936, 0.0052, 0.3091]], "relaxed_in": "r²SCAN", "starting_structure": "a calculated one from the Alexandria database"}, "values": {"magnetic_order": "antiferromagnetic", "kind_of_order_is_decided_in_this_method": true, "net_moment_μB_per_formula_unit": 0.0, "site_moments_μB": {"Rh": [0.53, -0.53], "Ru": [1.11, -1.11]}, "list_of_orders": [{"order": "the ground state's order (spins opposed in all of the Rh–Ru pairs at 3.03 Å, none of the Ru–Ru pairs at 5.25 Å, all of the Rh–Rh pairs at 5.60 Å and all of the Ru–Ru pairs at 5.60 Å)", "energy_meV_per_magnetic_atom": -1.2}, {"order": "Rh opposed to Ru (spins opposed in all of the Rh–Ru pairs at 3.03 Å, none of the Ru–Ru pairs at 5.25 Å, none of the Rh–Rh pairs at 5.60 Å and none of the Ru–Ru pairs at 5.60 Å)", "energy_meV_per_magnetic_atom": 0}, {"order": "spins opposed in 2/3 of the Ru–Ru pairs at 5.25 Å and all at 5.60 Å (no moment on Rh and 0.7 μB on Ru)", "energy_meV_per_magnetic_atom": 47}]}, "ground_state": {"method": "r²SCAN", "program": "dft", "energy_above_hull_meV_per_atom": 21}, "notes_on_the_results": {"notes": ["By their coarse meshes of k-points, the list's energies can be several meV off.", "Spins are opposed in all of the Rh–Ru pairs at 3.03 Å.", "This is the lowest state found from nine collinear starts. The list's distances and energies, per Rh or Ru atom, are from rougher runs with fewer k-points, on the structure relaxed from parallel spins. With the full k-points, and relaxed only where that promised a gain, this state lies 1.1 meV per Rh or Ru atom below the state that parallel spins led to. Relaxing this order promised next to no gain, so its structure is the one to which the parallel start relaxed. Some spins of a parallel start turned over by themselves, so there is no relaxed parallel state to compare with. The list leaves out further states, from +48 up.", "Without a U, the gap in r²SCAN of a compound with moments on an open d shell can be several times too narrow."]}}